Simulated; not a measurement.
{"formula": "AuZr4N3", "space_group": "P6_3/mmc", "property": "orbital make-up of the electronic states", "method": {"name": "r²SCAN, with Löwdin's projections of the states", "program": "our DFT code", "known_error": "In our tests on 61 crystals, our DFT code and VASP agreed within 0.05 eV on a centre and 1 point on a share nine times in ten, but another choice of orbitals often changes a share by 10 to 60% of itself, and typically moves a centre by 0.1 eV, or by 0.3 for an early metal's d and 0.7 for a metal's p."}, "notes": ["Our DFT code projects the states on free atoms' orbitals, made orthogonal by Löwdin's method, and our own script averages over energy, so counts and shares are approximate.", "A shell's centre is the mean energy of the middle 80% of its filled states, over all its element's atoms, and its marks are the means around their 10% and 90% points. Its count includes its share of the bonds, so a formally empty shell has one too.", "What a shell has below the lowest energy that is counted, as in the 2s bands of N, O and F, is left out, so its count can be short.", "Energies are from the Fermi level, and states are counted down to −12 eV. A shell may have gaps between its marks, so its centre is a mean and needn't be a level. Weight in a distant band can pull a mark far out, and the centre too.", "Densities of states are of both spins, and are converged to about 5%, except beside narrow peaks and in dips. Those at the Fermi level are averaged over about 0.1 eV, so beside a steep edge they take in its tail.", "The rest of the states lies in shells that aren't named, such as most elements' outer s, or in no orbital, as between the atoms. Most metals' empty p shells aren't projected on, so their neighbours' counts and shares take in part of that weight.", "These states are calculated without spin–orbit coupling, which would split Au 5d."], "values": {"filled_shells": {"Au 5d": {"electrons_per_atom": 9.5, "centre_eV": -4.75, "lower_mark_eV": -5.7, "upper_mark_eV": -3.4}, "Zr 4d": {"electrons_per_atom": 2.6, "centre_eV": -3.51, "lower_mark_eV": -6.3, "upper_mark_eV": -0.4}, "N 2p": {"electrons_per_atom": 4.1, "centre_eV": -5.28, "lower_mark_eV": -6.6, "upper_mark_eV": -3.8}}, "states_at_the_fermi_level_per_eV_per_atom": 0.38, "mean_states_per_eV_per_atom_in_ranges_from_the_fermi_level": {"−1.5 to 0 eV": 0.42, "−0.3 to 0 eV": 0.46, "0 to 0.3 eV": 0.35, "0 to 1.5 eV": 0.42}, "shares_at_the_fermi_level_percent": {"Zr 4d": 74, "N 2p": 10, "Au 5d": 4, "the rest": 13}, "states_at_the_fermi_level_per_eV_per_atom_of_its_element": {"Au 5d": 0.11, "Zr 4d": 0.56, "N 2p": 0.1}}, "structure": {"cell": {"a": 3.268, "c": 24.647}, "sites": [["Au", "2c", "1/3", "2/3", 0.25], ["Zr", "4e", 0, 0, 0.1582], ["Zr", "4f", "1/3", "2/3", 0.0547], ["N", "2a", 0, 0, 0], ["N", "4f", "1/3", "2/3", 0.6068]], "relaxed_in": "r²SCAN", "starting_structure": "a calculated one from the Open Quantum Materials Database"}, "ground_state": {"method": "r²SCAN", "program": "our DFT code", "energy_above_hull_meV_per_atom": 74, "magnetic_order": "none"}, "notes_on_the_results": {"notes": ["Within 1.5 eV of the Fermi level the density of states, per eV and atom and averaged over about 0.1 eV, is highest (0.59) at −1.10 eV. It stays above half of that from −1.58 to −0.73 eV, which reaches beyond those 1.5 eV. Within 1.5 eV of the Fermi level it is lowest (0.28) at −0.65 eV."]}, "run_times": {"this_property": ["Our DFT code, r²SCAN single point with density of states (16 atoms, 507 k-points, 1,587-point k-mesh for the density of states): 58 s on 16 vCPUs (Intel Xeon)."]}}